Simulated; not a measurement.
{"formula": "CoTa2Se5", "space_group": "Cmcm", "property": "relaxed structure and formation energy", "method": {"name": "r²SCAN+rVV10", "program": "dft", "known_error": "On layered crystals in our tests, it missed measured formation enthalpies by 0.08 eV per atom and volumes by 1.9% on average. Its competing phases and elements may have used any of our builds. Put on one zero, their energies agreed within 0.13 meV per atom in nine of ten, but about one magnetic run in fifty ended in another state."}, "notes": ["The values with spin–orbit coupling rest on a further run, with no atom moved and the spins started along c. All the others leave it out.", "The hull is built from a list of measured and predicted phases of these elements, in the same method. Most of those were relaxed by a learned potential and then loosely by DFT, which in a few left the potential's cell as it was.", "In our tests the cohesive energies of 22 transition metals missed by 0.4 eV per atom on average, and a compound carries its elements' errors in proportion.", "The states at the Fermi level are averaged over about 0.1 eV.", "A label such as Se1 counts that element's sites, in the structure's order.", "The formation energy is relative to ferromagnetic fcc Co (lower in r²SCAN+rVV10 than its usual form), bcc Ta and trigonal Se.", "Our list of phases has no other structure of this formula, so none was compared.", "Without a U, r²SCAN+rVV10 can turn an insulating sulfide or selenide with moments into a metal, as r²SCAN did GaV₄S₈ in our tests, though most such metals had no gap in HSE06 either.", "r²SCAN+rVV10 can give a metal moments that are too large, or that the real one lacks, and can choose the wrong order."], "caution": "Some of these results are doubtful; see the notes after them.", "structure": {"cell": {"a": 3.446, "b": 13.044, "c": 15.673}, "sites": [["Co", "4c", 0, 0.2004, 0.25], ["Ta", "8f", 0, 0.2791, 0.6117], ["Se", "4c", 0, 0.8271, 0.25], ["Se", "8f", 0, 0.0804, 0.1386], ["Se", "8f", 0, 0.3517, 0.0483]], "relaxed_in": "r²SCAN+rVV10", "before_relaxation": {"source": "a guess, made by putting other elements into another crystal's structure, and relaxing or resizing it with learned potentials", "space_group": "Cmcm", "cell": {"a": 3.471, "b": 13.508, "c": 15.779}, "sites": [["Co", "4c", 0, 0.2025, 0.25], ["Ta", "8f", 0, 0.2756, 0.6095], ["Se", "4c", 0, 0.8213, 0.25], ["Se", "8f", 0, 0.0898, 0.1393], ["Se", "8f", 0, 0.3507, 0.048]]}}, "values": {"formation_energy_eV_per_atom": -0.792, "energy_above_hull_meV_per_atom": 0, "cohesive_energy_eV_per_atom": 5.19, "band_gap_eV": 0.0, "states_at_fermi_level_per_eV_per_atom": 0.24, "unenhanced_sommerfeld_coefficient_mJ_per_K2_per_mol_of_atoms": 0.56, "density_g_per_cm3": 7.69, "volume_Å3_per_atom": 22.01, "magnetic_order": "ferromagnetic", "kind_of_order_is_decided_in_this_method": false, "net_moment_μB_per_formula_unit": 0.86, "formation_energy_with_spin_orbit_eV_per_atom": -0.79, "band_gap_with_spin_orbit_eV": 0.0, "states_at_fermi_level_with_spin_orbit_per_eV_per_atom": 0.23, "dimensions_of_bonding": 2, "is_polar": false, "nearest_neighbours_Å": {"Co–Se": 2.34, "Ta–Se": 2.55}, "neighbours": {"Co": "4 Se (2 at 2.34 and 2 at 2.39 Å) and 4 Ta at 2.78 Å [CoSe₄ tetrahedron, angles 92 to 118°]", "Ta": "6 Se at 2.55 to 2.68 Å and 2 Co at 2.78 Å [TaSe₆ octahedron, angles 82 to 104°]", "Se1": "2 Co at 2.39 Å and 2 Ta at 2.57 Å", "Se2": "1 Co at 2.34 Å and 2 Ta at 2.55 Å", "Se3": "3 Ta (2 at 2.62 and 1 at 2.68 Å)"}, "shortest_distances_of_other_pairs_Å": {"Co–Co": 3.45, "Ta–Ta": 3.45}, "lowest_mixture_of_other_formulas": [{"formula": "Co3Ta4Se12", "space_group": "C2/m", "share_of_atoms": 0.594, "formation_energy_eV_per_atom": -0.734, "structure_is_from": "OQMD"}, {"formula": "TaSe2", "space_group": "P6_3/mmc", "share_of_atoms": 0.375, "formation_energy_eV_per_atom": -0.938, "structure_is_from": "the Materials Project"}, {"formula": "Co", "share_of_atoms": 0.031}], "energy_above_that_mixture_meV_per_atom": -5}, "notes_on_the_results": {"notes": ["DFT reaches this structure both by itself and after a learned potential has taken the relaxation's first steps. No distortion of lower symmetry was looked for, except any that an order of spins or orbitals brings, so the crystal may be unstable against one.", "Through its 4 Se, Co shares edges with 4 Ta, and corners with 2 Co (Co–Se–Co 92°). Through its 6 Se, Ta shares edges with 2 Co and 4 Ta, and a corner with 1 Ta (Ta–Se–Ta 115°).", "The strongest bonds, judged by their lengths, form layers, and the shortest contact between those is Se–Se at 3.72 Å.", "The magnetic order is undecided, since the lowest states are too close to rank with confidence.", "It has no gap, as the valence and conduction bands overlap, by at least 0.53 eV.", "With spin–orbit coupling it has no gap, as the valence and conduction bands, of both spins together, overlap by at least 0.47 eV. Without it there is none, as they overlap by at least 0.44 eV. The two overlaps come from different k-points, so a change in them needn't all be the coupling's."]}, "run_times": {"relaxation_and_ground_state": ["The learned potential PET-OMat, first guess at the structure, which DFT may not use (16 atoms): 12 s on 4 vCPUs (AMD EPYC).", "r²SCAN+rVV10 single point, 2 runs (16 atoms, 40 k-points, spin-polarised): 36 to 37 s each on 4 vCPUs (AMD EPYC).", "r²SCAN+rVV10 single point, 16 runs (light settings): from 10 s (16 atoms, 160 k-points) to 3.5 min (64 atoms, 40 k-points, spin-polarised) on 16 vCPUs (AMD EPYC), summing to 15 min.", "r²SCAN+rVV10 relaxation, 7 runs (spin-polarised): from 33 s (16 atoms, 225 k-points, 2 steps) to 3.3 min (32 atoms, 60 k-points, 11 steps) on 16 vCPUs (AMD EPYC), summing to 10 min.", "r²SCAN+rVV10 single point with band energies, 3 runs (16 atoms, 324 k-points, spin-polarised): from 38 s (bands at 18 k-points) to 72 s (bands at 152 k-points) on 16 vCPUs (AMD EPYC), summing to 2.8 min.", "r²SCAN+rVV10 single point with density of states (16 atoms, 54 k-points, 432-point k-mesh for the density of states, spin-polarised): 30 s on 16 vCPUs (AMD EPYC).", "r²SCAN+rVV10+SOC single point with density of states (16 atoms, 54 k-points, 432-point k-mesh for the density of states): 92 s on 16 vCPUs (AMD EPYC).", "r²SCAN+rVV10+SOC single point with band energies (16 atoms, 54 k-points, bands at 17 k-points): 55 s on 16 vCPUs (AMD EPYC).", "Together these used 8.3 vCPU-hours."]}}